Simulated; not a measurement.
{"property": "hyperfine couplings of a paramagnetic defect, as ESR and ENDOR would see them", "host": "wurtzite AlN", "formula": "AlN", "defect": "B on a site of Al", "symbol": "B_Al", "charge": 1, "spin_S": "1/2", "method": "Every coupling is calculated by DFT, and not measured, in the plane-wave PAW program VASP 6.6.1 (a patched build), with the tensors as in Szász, Hornos, Marsman and Gali (Phys. Rev. B 88, 075202). Each is under its method's name: the screened hybrid HSE06; DD-PBE0, an unscreened hybrid with a share of 1/ε∞ = 0.236 of exact exchange (with ε∞ from r²SCAN in our DFT code); the meta-GGA r²SCAN; or the GGA PBEsol. With less exact exchange a trapped carrier tends to spread further. The cell has 160 sites, on r²SCAN's lattice from our DFT code, with the Γ point alone, a cutoff of 400 eV and the PAW files Al_GW, B and N. The starting structure and the spin came from an earlier search over sites, shapes and spins, in r²SCAN and HSE06 in our DFT code. HSE06 relaxed it at that spin, aiming at forces under 0.05 eV/Å. Each method was then made self-consistent at that one structure and spin, from HSE06's orbitals. To show the one k-point's error, which is probably smaller in the hybrids, PBEsol was also run on a 2×2×2 Monkhorst–Pack mesh. The contact term includes VASP's perturbative term for the core's polarisation at B and N, which VASP finds with a GGA's potential in every method. It leaves out the frozen core's polarisation at Al. The calculation is scalar-relativistic, with no spin–orbit coupling, and so has no g shift and no orbital term. It has no vibrations either. Nuclear spins, moments and abundances are from EasySpin's table, after Stone (IAEA INDC(NDS)-0658 and 0650).", "lab_check": "For nuclei other than transition-metal guests' own, the method passed its check against 73 measured couplings of 45 centres: HSE06's median error in a coupling's size was 7%, with 65 within 30%. DD-PBE0's was 7%, r²SCAN's 10% and PBEsol's 19%. HSE06's median error in 16 measured quadrupole couplings' sizes was 8%, and 58 of 71 centres had the point group of their source's model. Signs weren't checked, and many of the measured values were read from abstracts or from others' tables. Another 8 measured centres have no finished calculation.", "known_error": "In tests in HSE06 on a few centres, the largest coupling of the atom with the most spin changed by up to 7% in a cell twice as large (5 centres, in SiC, AlN, Si₃N₄ and HfO₂), by up to 3% with a higher cutoff and finer grids (9 centres), and by under 1% when relaxed further (10). In the first two of those tests, weaker couplings changed by up to 11% and 6%. All of those were at the Γ point. For five more centres in smaller cells of InGaZnO₄, In₂O₃ and ZnO, three of them at a mean-value point, the higher cutoff and finer grids changed none by over 4%. In narrower gaps the spin reaches further, and the errors are larger: for Se⁺ in Si, in PBEsol, 512 sites on a mesh changed the nearest Si's coupling by about 20%, and a weaker one by over a factor of two. Each PAW file was tested on a few small radicals or free ions, against all-electron X2C in PySCF in the same functional, with the coupling's operator by our own code. Each isotope below has VASP's error in a for the worst test with s-like spin, and for the worst with pure p or d spin, whose a comes from polarisation alone, where there was such a test. Those errors are percentages of the all-electron HSE06 value, and a positive one lies on the side away from zero. With p or d spin, much of r²SCAN's and PBEsol's difference from HSE06 in a is this error in the core's treatment, so b and the atoms' spins compare the functionals more fairly. The field gradients weren't tested in that way. Quadrupole couplings of B, Zn, Ga, Ge and In may be somewhat off. Searching 61 defects again, with three times the random moves, found a lower state at 7 of their 183 stable charges (4%).", "definitions": "Couplings are for H = S·A·I, with the state's whole spin S, and include the sign of the isotope's magnetic moment. The isotropic part a is the contact term. The axial part b is half of the dipolar principal value of largest size, so an axial tensor has a + 2b along its axis and a − b across it. At g = 2, 28.0 MHz splits a line by 1 mT. Vzz is the electric field gradient's principal value of largest size, and η is |Vxx − Vyy|/|Vzz|. In the methods other than HSE06, b and Vzz are from the principal values whose axes lie nearest to HSE06's. An atom's spin is the net spin, in electrons, of all the space that is nearer to it than to any other atom, so a vacancy's is shared among its neighbours. The parts by angular momentum are those within its PAW sphere, which misses much of a diffuse orbital and can take in some of a neighbour's. Places are in Å from the defect's middle. They and the axes are in the Cartesian frame of the primitive cell below. A small v is a vacancy.", "notes": ["The quadrupole coupling of Al may be somewhat too small, through its PAW file."], "structure_in_HSE06": {"in_words": "One B lies 0.51 Å from a 4-fold site of Al, with 3 N at 1.53 Å.", "atoms_as_element_x_y_z_spin": ["B 0.00 0.00 0.00 0.00", "N 0.35 0.20 1.47 0.02", "N 0.35 -1.33 -0.67 0.02", "N -0.97 0.97 -0.67 0.02", "N 2.21 1.28 -0.87 0.81"]}, "spin_on_all_atoms_by_element": {"HSE06": {"Al": 0.01, "B": 0.0, "N": 0.99}, "DD-PBE0": {"Al": 0.01, "B": 0.0, "N": 0.99}, "r²SCAN": {"Al": 0.01, "B": 0.0, "N": 0.99}, "PBEsol": {"Al": 0.02, "B": 0.0, "N": 0.97}, "PBEsol on the mesh": {"Al": 0.03, "B": 0.0, "N": 0.97}}, "isotopes": {"¹¹B": {"I": "3/2", "γ/2π_MHz/T": 13.663, "Q_barn": 0.04059, "natural_abundance_percent": 80.1, "tests_on_radicals": {"with s-like spin": {"all_electron_a_in_HSE06_MHz": 375, "VASP's_error_percent": {"HSE06": 1, "r²SCAN": 2, "PBEsol": 4}}, "with pure p spin": {"all_electron_a_in_HSE06_MHz": -22.0, "VASP's_error_percent": {"HSE06": 99, "r²SCAN": -81, "PBEsol": 5}}, "VASP's_error_in_b_in_HSE06_percent": 2}}, "¹⁴N": {"I": "1", "γ/2π_MHz/T": 3.078, "Q_barn": 0.02044, "natural_abundance_percent": 99.632, "tests_on_radicals": {"with s-like spin": {"all_electron_a_in_HSE06_MHz": 127, "VASP's_error_percent": {"HSE06": 2, "r²SCAN": 13, "PBEsol": 5}}, "with pure p spin": {"all_electron_a_in_HSE06_MHz": 26.2, "VASP's_error_percent": {"HSE06": 6, "r²SCAN": 67, "PBEsol": 22}}, "VASP's_error_in_b_in_HSE06_percent": 3}}, "²⁷Al": {"I": "5/2", "γ/2π_MHz/T": 11.103, "Q_barn": 0.1466, "natural_abundance_percent": 100.0, "tests_on_radicals": {"with s-like spin": {"all_electron_a_in_HSE06_MHz": 640, "VASP's_error_percent": {"HSE06": -1, "r²SCAN": -5, "PBEsol": 0}}, "with pure p spin": {"all_electron_a_in_HSE06_MHz": -118, "VASP's_error_percent": {"HSE06": 4, "r²SCAN": 11, "PBEsol": -4}}, "VASP's_error_in_b_in_HSE06_percent": 0}}}, "about_the_shells": "No symmetry was imposed on the runs. The approximate point group has those of the crystal's operations that keep the nearby atoms within 0.07 Å (0.2 Å in a flexible network, if its bonds match), and the main spins and their couplings within 15%, in HSE06 or on a mesh if one was run. Spins and tensors are averaged over it, since the supercell and its k-point often have less symmetry than the defect. Where they split like nuclei by more than that, the group found is too low. A shell is the nuclei of one element that lie about as far from the defect's middle and whose principal values match within about 5% of the largest, by symmetry or by chance. Its values are their mean, and its place, neighbours and axis are those of one of them. Only the defect's own atoms, those with the most spin and the most strongly coupled are given, and none that lies nearly as close to the defect's image in the next cell. The values are for one frozen structure, whose spin can be gathered on fewer atoms than ESR finds. A real centre that hops or tunnels between like distortions shows their average, and one on another of the host's sites may differ.", "approximate_point_group": "Cs", "shells": [{"nucleus": "¹¹B", "count": 1, "role": "the defect's own", "place_Å": "0.00 0.00 0.00", "from_the_nearest_atom_with_the_most_spin_Å": 2.7, "neighbours": "3 N at 1.53 Å", "spin_on_each_atom": {"HSE06": 0.002, "DD-PBE0": 0.001, "r²SCAN": -0.001, "PBEsol": 0.003, "PBEsol on the mesh": 0.004}, "spin_in_its_sphere_in_HSE06": {"p": -0.005}, "isotropic_a_MHz": {"HSE06": -0.32, "DD-PBE0": -0.27, "r²SCAN": -0.36, "PBEsol": 1.81, "PBEsol on the mesh": 1.23}, "core's_part_of_a_in_HSE06_MHz": 0.92, "axial_b_MHz": {"HSE06": 0.76, "DD-PBE0": 0.74, "r²SCAN": 0.61, "PBEsol": 0.64, "PBEsol on the mesh": 0.7}, "principal_values_in_HSE06_MHz": [1.2, -1.08, -1.06], "axis_of_b_in_HSE06": "0.82 0.48 -0.31", "quadrupole_coupling_eQVzz/h_MHz": {"HSE06": 3.72, "DD-PBE0": 3.72, "r²SCAN": 3.68, "PBEsol": 3.42, "PBEsol on the mesh": 3.42}, "η_in_HSE06": 0.0}, {"nucleus": "¹⁴N", "count": 1, "role": "the one with the most spin in HSE06", "place_Å": "2.21 1.28 -0.87", "neighbours": "3 Al at 1.88 to 1.90 Å", "spin_on_each_atom": {"HSE06": 0.814, "DD-PBE0": 0.811, "r²SCAN": 0.786, "PBEsol": 0.687, "PBEsol on the mesh": 0.693}, "spin_in_its_sphere_in_HSE06": {"s": 0.019, "p": 0.511}, "isotropic_a_MHz": {"HSE06": 24.5, "DD-PBE0": 24.0, "r²SCAN": 46.9, "PBEsol": 15.6, "PBEsol on the mesh": 17.9}, "core's_part_of_a_in_HSE06_MHz": -36.5, "axial_b_MHz": {"HSE06": 36.9, "DD-PBE0": 36.9, "r²SCAN": 36.3, "PBEsol": 31.2, "PBEsol on the mesh": 31.3}, "principal_values_in_HSE06_MHz": [98.3, -12.5, -12.4], "axis_of_b_in_HSE06": "0.82 0.47 -0.33", "quadrupole_coupling_eQVzz/h_MHz": {"HSE06": 5.85, "DD-PBE0": 5.85, "r²SCAN": 5.66, "PBEsol": 4.97, "PBEsol on the mesh": 5.05}, "η_in_HSE06": 0.03}, {"nucleus": "²⁷Al", "count": 2, "place_Å": "1.98 3.01 -0.17", "from_the_nearest_atom_with_the_most_spin_Å": 1.88, "neighbours": "4 N at 1.86 to 1.88 Å", "spin_on_each_atom": {"HSE06": 0.0, "DD-PBE0": 0.0, "r²SCAN": -0.002, "PBEsol": 0.002, "PBEsol on the mesh": 0.001}, "spin_in_its_sphere_in_HSE06": {"s": -0.003, "p": -0.005, "d": 0.004}, "isotropic_a_MHz": {"HSE06": -28.1, "DD-PBE0": -28.0, "r²SCAN": -28.9, "PBEsol": -23.8, "PBEsol on the mesh": -23.7}, "axial_b_MHz": {"HSE06": 1.23, "DD-PBE0": 1.23, "r²SCAN": 0.94, "PBEsol": 0.94, "PBEsol on the mesh": 0.94}, "principal_values_in_HSE06_MHz": [-29.7, -29.0, -25.6], "axis_of_b_in_HSE06": "-0.30 0.84 0.45", "quadrupole_coupling_eQVzz/h_MHz": {"HSE06": -3.38, "DD-PBE0": -3.38, "r²SCAN": -3.21, "PBEsol": -3.21, "PBEsol on the mesh": -3.17}, "η_in_HSE06": 0.93}, {"nucleus": "²⁷Al", "count": 1, "place_Å": "2.00 1.15 -2.76", "from_the_nearest_atom_with_the_most_spin_Å": 1.9, "neighbours": "4 N at 1.87 to 1.90 Å", "spin_on_each_atom": {"HSE06": 0.002, "DD-PBE0": 0.002, "r²SCAN": 0.0, "PBEsol": 0.003, "PBEsol on the mesh": 0.003}, "spin_in_its_sphere_in_HSE06": {"s": -0.003, "p": -0.004, "d": 0.004}, "isotropic_a_MHz": {"HSE06": -24.8, "DD-PBE0": -24.7, "r²SCAN": -25.7, "PBEsol": -21.2, "PBEsol on the mesh": -21.3}, "axial_b_MHz": {"HSE06": 1.39, "DD-PBE0": 1.38, "r²SCAN": 1.17, "PBEsol": 1.12, "PBEsol on the mesh": 1.15}, "principal_values_in_HSE06_MHz": [-26.5, -25.8, -22.0], "axis_of_b_in_HSE06": "0.41 0.24 0.88", "quadrupole_coupling_eQVzz/h_MHz": {"HSE06": 5.46, "DD-PBE0": 5.46, "r²SCAN": 5.1, "PBEsol": 4.77, "PBEsol on the mesh": 4.78}, "η_in_HSE06": 0.1}, {"nucleus": "¹⁴N", "count": 2, "place_Å": "5.11 1.15 -0.78", "from_the_nearest_atom_with_the_most_spin_Å": 2.91, "neighbours": "4 Al at 1.88 to 1.91 Å", "spin_on_each_atom": {"HSE06": 0.038, "DD-PBE0": 0.039, "r²SCAN": 0.044, "PBEsol": 0.055, "PBEsol on the mesh": 0.053}, "spin_in_its_sphere_in_HSE06": {"s": 0.002, "p": 0.029}, "isotropic_a_MHz": {"HSE06": 3.48, "DD-PBE0": 3.41, "r²SCAN": 4.35, "PBEsol": 2.19, "PBEsol on the mesh": 2.48}, "core's_part_of_a_in_HSE06_MHz": -2.08, "axial_b_MHz": {"HSE06": 2.26, "DD-PBE0": 2.27, "r²SCAN": 2.56, "PBEsol": 2.92, "PBEsol on the mesh": 2.82}, "principal_values_in_HSE06_MHz": [7.99, 1.23, 1.21], "axis_of_b_in_HSE06": "1.00 -0.05 0.01", "quadrupole_coupling_eQVzz/h_MHz": {"HSE06": 0.09, "DD-PBE0": 0.1, "r²SCAN": 0.13, "PBEsol": 0.21, "PBEsol on the mesh": 0.2}}, {"nucleus": "²⁷Al", "count": 2, "place_Å": "3.52 5.65 -0.19", "from_the_nearest_atom_with_the_most_spin_Å": 4.62, "neighbours": "4 N at 1.88 to 1.90 Å", "spin_on_each_atom": {"HSE06": 0.003, "DD-PBE0": 0.003, "r²SCAN": 0.004, "PBEsol": 0.005, "PBEsol on the mesh": 0.005}, "spin_in_its_sphere_in_HSE06": {"p": 0.002, "d": 0.001}, "isotropic_a_MHz": {"HSE06": 3.49, "DD-PBE0": 3.63, "r²SCAN": 4.33, "PBEsol": 3.5, "PBEsol on the mesh": 4.29}, "axial_b_MHz": {"HSE06": 1.1, "DD-PBE0": 1.12, "r²SCAN": 1.23, "PBEsol": 1.39, "PBEsol on the mesh": 1.4}, "principal_values_in_HSE06_MHz": [5.69, 2.4, 2.38], "axis_of_b_in_HSE06": "0.00 0.94 0.33", "quadrupole_coupling_eQVzz/h_MHz": {"HSE06": 1.36, "DD-PBE0": 1.36, "r²SCAN": 1.33, "PBEsol": 1.26, "PBEsol on the mesh": 1.29}, "η_in_HSE06": 0.68}, {"nucleus": "¹⁴N", "count": 1, "place_Å": "0.35 0.20 1.47", "from_the_nearest_atom_with_the_most_spin_Å": 3.18, "neighbours": "1 B at 1.53 Å and 3 Al at 1.95 to 1.99 Å", "spin_on_each_atom": {"HSE06": 0.019, "DD-PBE0": 0.019, "r²SCAN": 0.021, "PBEsol": 0.023, "PBEsol on the mesh": 0.025}, "spin_in_its_sphere_in_HSE06": {"s": 0.001, "p": 0.014}, "isotropic_a_MHz": {"HSE06": 1.54, "DD-PBE0": 1.51, "r²SCAN": 1.98, "PBEsol": 1.18, "PBEsol on the mesh": 1.16}, "core's_part_of_a_in_HSE06_MHz": -1.02, "axial_b_MHz": {"HSE06": 1.15, "DD-PBE0": 1.16, "r²SCAN": 1.28, "PBEsol": 1.29, "PBEsol on the mesh": 1.36}, "principal_values_in_HSE06_MHz": [3.84, 0.42, 0.36], "axis_of_b_in_HSE06": "0.70 0.40 -0.60", "quadrupole_coupling_eQVzz/h_MHz": {"HSE06": -1.25, "DD-PBE0": -1.25, "r²SCAN": -1.28, "PBEsol": -1.2, "PBEsol on the mesh": -1.2}, "η_in_HSE06": 0.81}, {"nucleus": "¹⁴N", "count": 2, "place_Å": "0.35 -1.33 -0.67", "from_the_nearest_atom_with_the_most_spin_Å": 3.21, "neighbours": "1 B at 1.53 Å and 3 Al at 1.96 to 1.98 Å", "spin_on_each_atom": {"HSE06": 0.015, "DD-PBE0": 0.015, "r²SCAN": 0.017, "PBEsol": 0.019, "PBEsol on the mesh": 0.017}, "spin_in_its_sphere_in_HSE06": {"s": 0.001, "p": 0.011}, "isotropic_a_MHz": {"HSE06": 1.04, "DD-PBE0": 1.01, "r²SCAN": 1.39, "PBEsol": 0.67, "PBEsol on the mesh": 0.8}, "core's_part_of_a_in_HSE06_MHz": -0.85, "axial_b_MHz": {"HSE06": 0.98, "DD-PBE0": 0.98, "r²SCAN": 1.08, "PBEsol": 1.12, "PBEsol on the mesh": 1.01}, "principal_values_in_HSE06_MHz": [3.0, 0.08, 0.05], "axis_of_b_in_HSE06": "0.68 0.73 -0.10", "quadrupole_coupling_eQVzz/h_MHz": {"HSE06": -1.27, "DD-PBE0": -1.27, "r²SCAN": -1.3, "PBEsol": -1.2, "PBEsol on the mesh": -1.2}, "η_in_HSE06": 0.79}], "agreement_between_methods": {"about": "Each is against HSE06. The overlap is 1 − Σ|s − s′|/Σ(|s| + |s′|) over all atoms, and is 1 where their spins are the same. The counts and the mean are over the shells above that have a principal value of 5 MHz or more in HSE06, and the mean is of the changes' sizes, in the principal value whose axis lies nearest to that of HSE06's largest. DD-PBE0 has nearly HSE06's share of exact exchange in this host, so their agreement is little test.", "DD-PBE0": {"overlap_of_the_atoms'_spins": 1.0, "shells_with_the_same_sign_of_a": "5 of 5", "same_strongest_shell": true, "mean_change_in_the_largest_principal_value_percent": 1}, "r²SCAN": {"overlap_of_the_atoms'_spins": 0.96, "shells_with_the_same_sign_of_a": "5 of 5", "same_strongest_shell": true, "mean_change_in_the_largest_principal_value_percent": 13}, "PBEsol": {"overlap_of_the_atoms'_spins": 0.87, "shells_with_the_same_sign_of_a": "5 of 5", "same_strongest_shell": true, "mean_change_in_the_largest_principal_value_percent": 13}}, "host_crystal": {"space_group": "P6_3mc", "primitive_cell_Å": ["3.1071 0.0000 0.0000", "-1.5536 2.6908 0.0000", "0.0000 0.0000 4.9789"], "supercell_matrix": [[-4, 0, 0], [1, -2, 2], [2, 5, 0]], "nearest_image_Å": 12.4}, "run_times": ["a rough start in PBEsol or PBEsol+U, an HSE06 relaxation, and the couplings in HSE06 and then in the three other methods, and in PBEsol on a mesh, in VASP (160 atoms): 1,632 s on 16 vCPUs (Intel Xeon)."]}